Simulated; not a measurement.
{"formula": "Mo7Cr", "space_group": "R-3m", "property": "relaxed structure and formation energy", "method": {"name": "r²SCAN", "program": "dft", "known_error": "On magnetic metals in our tests, it missed measured formation enthalpies by 0.08 eV per atom and volumes by 2% on average. Its competing phases and elements may have used any of our builds. Put on one zero, their energies agreed within 0.13 meV per atom in nine of ten, but about one magnetic run in fifty ended in another state."}, "notes": ["A learned potential took the relaxation's first steps, and DFT finished it. No distortion of lower symmetry was looked for, except any that an order of spins or orbitals brings, so the crystal may be unstable against one.", "The hull is built from a list of measured and predicted phases of these elements, in the same method. Most of those were relaxed by a learned potential and then loosely by DFT, which in a few left the potential's cell as it was.", "In our tests the cohesive energies of 22 transition metals missed by 0.4 eV per atom on average, and a compound carries its elements' errors in proportion.", "The states at the Fermi level are averaged over about 0.1 eV.", "A label such as Mo1 counts that element's sites, in the structure's order.", "The formation energy is relative to bcc Mo and antiferromagnetic bcc Cr.", "Our list of phases has no other structure of this formula, so none was compared.", "r²SCAN puts the magnetic metals Cr, Fe and Co too low in energy beside many of their compounds, so one that has been made can seem unstable, most of all where that element is among its competing phases. In our tests, the formation energies of CoSb, Co₂P, Zr₂Co, HfCo₂, FeGe, FeSi and Cr₃Si lay about 0.1 to 0.2 eV per atom above measured ones, but those of Pt's alloys with Cr or Fe (CrPt₃, FePt, FePt₃ and Fe₃Pt) lay about as far below.", "r²SCAN can give a metal moments that are too large, or that the real one lacks, and can choose the wrong order."], "structure": {"cell": {"a": 8.844, "c": 10.837}, "sites": [["Mo", "6c", 0, 0, 0.125], ["Mo", "18h", 0.1665, 0.8335, 0.4582], ["Mo", "18h", 0.1661, 0.8339, 0.7083], ["Cr", "6c", 0, 0, 0.3764]], "relaxed_in": "r²SCAN", "before_relaxation": {"source": "a calculated one from the Alexandria database", "space_group": "R-3m", "cell": {"a": 8.861, "c": 10.882}, "sites": [["Mo", "6c", 0, 0, 0.1271], ["Mo", "18h", 0.1649, 0.8351, 0.458], ["Mo", "18h", 0.1652, 0.8348, 0.7076], ["Cr", "6c", 0, 0, 0.376]]}}, "values": {"formation_energy_eV_per_atom": 0.063, "energy_above_hull_meV_per_atom": 63, "cohesive_energy_eV_per_atom": 5.3, "band_gap_eV": 0.0, "states_at_fermi_level_per_eV_per_atom": 0.41, "unenhanced_sommerfeld_coefficient_mJ_per_K2_per_mol_of_atoms": 0.97, "density_g_per_cm3": 9.82, "volume_Å3_per_atom": 15.29, "magnetic_order": "antiferromagnetic", "kind_of_order_is_decided_in_this_method": true, "net_moment_μB_per_formula_unit": 0.0, "dimensions_of_bonding": 3, "is_polar": false, "nearest_neighbours_Å": {"Cr–Cr": 2.68, "Mo–Cr": 2.7, "Mo–Mo": 2.71}, "neighbours": {"Mo1": "13 Mo (7 at 2.71 to 2.72 and 6 at 3.12 to 3.13 Å) and 1 Cr at 2.72 Å", "Mo2": "3 Cr (1 at 2.70, 1 at 3.12 and 1 at 3.14 Å) and 11 Mo (7 at 2.71, 2 at 3.12 and 2 at 3.13 Å)", "Mo3": "1 Cr at 2.70 Å and 13 Mo (7 at 2.71 to 2.72 and 6 at 3.12 to 3.13 Å)", "Cr": "1 Cr at 2.68 Å and 13 Mo (7 at 2.70 to 2.72 and 6 at 3.12 to 3.14 Å)"}, "lowest_mixture_of_other_formulas": [{"formula": "Mo", "share_of_atoms": 0.875}, {"formula": "Cr", "share_of_atoms": 0.125}], "energy_above_that_mixture_meV_per_atom": 63}, "notes_on_the_results": {"notes": ["The relaxed crystal is itself among the listed phases, one from Alexandria."]}, "run_times": {"relaxation_and_ground_state": ["The learned potential PET-OMat, first guess at the structure, which DFT may not use (16 atoms): 10 s on 4 vCPUs (AMD EPYC).", "r²SCAN single point, 7 runs (16 atoms): from 10 s (128 k-points, light settings) to 32 s (128 k-points, spin-polarised, light settings) on 4 vCPUs (AMD EPYC), summing to 2.8 min.", "r²SCAN single point, 12 runs: from 10 s (16 atoms, 500 k-points) to 39 s (32 atoms, 64 k-points, spin-polarised, light settings) on 16 vCPUs (AMD EPYC), summing to 5.7 min.", "r²SCAN relaxation, 9 runs (16 atoms): from 11 s (196 k-points, 5 steps) to 59 s (500 k-points, spin-polarised, 4 steps) on 16 vCPUs (AMD EPYC), summing to 4.7 min.", "r²SCAN single point with band energies (16 atoms, 500 k-points, bands at 98 k-points, spin-polarised): 62 s on 16 vCPUs (AMD EPYC).", "Together these used 3.2 vCPU-hours."]}}